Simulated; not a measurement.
{"formula": "Ca2PuO4", "space_group": "Pbam", "property": "electric field gradients and quadrupole couplings", "method": {"name": "r²SCAN+U (U = 1 eV on Pu)", "program": "dft", "known_error": "In our tests on 74 crystals, none a known magnet or with a U, 83 quadrupole couplings lay typically 10% from the measured ones, but small ones can be far off, and in four salts with nearly degenerate d orbitals Fe's Mössbauer splittings were mostly 1.6 to 3 times too large."}, "notes": ["The gradients are for atoms at rest. Vzz is the tensor's principal value of largest size. A coupling is the size of eQVzz/h, for the isotope's tabulated quadrupole moment Q (Stone, IAEA, INDC(NDS)-0833, 2021). A site's number counts its element's sites in the structure's order.", "Spin–orbit coupling is left out, which can move the gradients at and beside Pu. In our tests it moved some heavy elements' by next to nothing, and Bi's in Bi₂Se₃ by over half.", "The gradients are those of the magnetic state, whose order, uneven filling of the orbitals or slight distortion can give a site a gradient or an asymmetry that the structure's symmetry forbids. Where it makes a site's atoms differ, the largest is given. An NQR line leaves out the hyperfine field of that order, which would split it.", "The remaining notes are on the crystal's structure and ground state.", "r²SCAN+U can choose the wrong magnetic order, or give one to a crystal that really has none."], "caution": "Some of these results are doubtful; see the notes after them.", "structure": {"cell": {"a": 5.804, "b": 9.904, "c": 3.49}, "sites": [["Ca", "4g", 0.0612, 0.3213, 0], ["Pu", "2b", 0, 0, 0.5], ["O", "4g", 0.2399, 0.0413, 0], ["O", "4h", 0.1518, 0.798, 0.5]], "relaxed_in": "r²SCAN+U (U = 1 eV on Pu)", "starting_structure": "a calculated one from the Alexandria database"}, "values": {"sites": {"Ca": {"Vzz_1e21_V_per_m2": -1.9, "asymmetry": 0.85, "isotope": "43Ca", "quadrupole_coupling_size_MHz": 1.87, "highest_NQR_line_MHz": 0.37}, "Pu": {"Vzz_1e21_V_per_m2": null}, "O1": {"Vzz_1e21_V_per_m2": 0.94, "asymmetry": 0.13, "Vzz_axis": "at 61° to its shortest bond (to Pu)", "isotope": "17O", "quadrupole_coupling_size_MHz": 0.584, "highest_NQR_line_MHz": 0.174}, "O2": {"Vzz_1e21_V_per_m2": 1.36, "asymmetry": 0.24, "Vzz_axis": "along c", "isotope": "17O", "quadrupole_coupling_size_MHz": 0.843, "highest_NQR_line_MHz": 0.25}}}, "ground_state": {"method": "r²SCAN+U", "program": "dft", "energy_above_hull_meV_per_atom": 40, "magnetic_order": "antiferromagnetic"}, "notes_on_the_results": {"notes": ["In 10²¹ V/m², Vzz comes out as +45.3 (asymmetry 0.31) at Pu. That isn't given as a value, since the f shell may be partly filled, and this calculation can't be relied on for which of its orbitals are filled.", "By Löwdin's projections, O1's p orbital along the axis of Vzz holds 1.63 electrons, and the two across it 1.64 each on average; O2's p orbital along the axis of Vzz holds 1.64 electrons, and the two across it 1.66 each on average. These counts move charge from anions to cations, so they compare only between sites with like neighbours, and to about 0.03 electron. In our tests an imbalance of under 0.2 electron followed the gradient poorly.", "Where the asymmetry is near 1, Vzz's sign and axis say little.", "The remaining notes are on the crystal's structure and ground state.", "The ground state's moments on plutonium are the spins alone, without the orbital moments that spin–orbit coupling brings. The real moments on plutonium, and their order, may be quite different, or they may vanish.", "The electrons with a U may settle in several states, and this is the lowest that a search found in this cell."]}, "run_times": {"this_property": ["r²SCAN+U single point with electric field gradients (28 atoms, 96 k-points, spin-polarised): 45 s on 16 vCPUs (Intel Xeon).", "r²SCAN+U single point (28 atoms, 96 k-points, spin-polarised): 46 s on 16 vCPUs (Intel Xeon).", "Together these used 24 vCPU-minutes."]}}